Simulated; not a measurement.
{"formula": "Fe3Pt", "space_group": "Pm-3m", "property": "surface energy and work function", "of": {"face": "(1 1 1)", "termination": "Fe3Pt, with Fe3Pt at 2.16 Å beneath it as cut"}, "method": {"name": "r²SCAN on a slab", "program": "dft", "known_error": "In our r²SCAN tests on four faces of Fe and Ni, work functions were 0.25 to 1.0 eV too low, and Fe's mean surface energy matched measurement; other magnets' are untested."}, "notes": ["The slab was started in the crystal's magnetic order, and no other was tried at the face.", "The surface stress is rough: in our test on one face of a metal, it went from 0.8 to 1.9 N/m with the mesh and the thickness.", "The moments are sizes, for each element's outermost atoms, however deep those lie. Each is within a sphere whose radius is about 0.4 of its atom's shortest bond, so a change in that bond at the face changes the value by that alone.", "The cut breaks 24.7 Fe–Fe (2.65 Å) and 24.7 Fe–Pt (2.65 Å) bonds per nm², for the two new faces together.", "The slab is bare and stoichiometric. A learned potential (PET-OMat) chose its cut and starting positions, from which r²SCAN relaxed it. A reconstruction may have been missed, and no other thickness was tried.", "The values leave out spin–orbit coupling.", "The remaining notes are on the crystal's structure and ground state.", "A real form can lie above another if it is made at high pressure or temperature. DFT can also misrank two forms, as r²SCAN puts rutile above anatase, and hcp Co above bcc.", "r²SCAN puts the magnetic metals Cr, Fe and Co too low in energy beside many of their compounds, so one that has been made can seem unstable, most of all where that element is among its competing phases.", "r²SCAN can give a metal moments that are too large, or that the real one lacks, and can choose the wrong order."], "caution": "The crystal's structure or ground state is in some doubt; see the notes after the results.", "structure": {"cell": {"a": 3.746}, "sites": [["Fe", "3c", 0, 0.5, 0.5], ["Pt", "1a", 0, 0, 0]], "relaxed_in": "r²SCAN", "starting_structure": "a measured one from the Crystallography Open Database", "slab": {"atoms": 20, "thickness_A": 10.8, "surface_cell": {"a": 5.3, "b": 5.3, "gamma": 60.0}}}, "values": {"surface_energy_J_per_m2": 2.09, "work_function_eV": 4.87, "tensile_surface_stress_averaged_over_directions_N_per_m": 2.3, "outer_atoms_move_out_from_slab_middle_A": {"Fe": -0.01, "Pt": -0.05}, "moment_within_spheres_of_topmost_atoms_μB": {"Fe": 3.25, "Pt": 0.4}, "their_moment_within_spheres_in_the_crystal_μB": {"Fe": 3.11, "Pt": 0.38}}, "ground_state": {"method": "r²SCAN", "program": "dft", "energy_above_hull_meV_per_atom": 52, "magnetic_order": "ferromagnetic"}, "notes_on_the_results": {"notes": ["The remaining notes are on the crystal's structure and ground state.", "The crystal lies 52 meV per atom above another structure of this formula, one from Alexandria in space group Pm-3n."]}, "run_times": {"this_property": ["The learned potential PET-OMat, first guess at the structure, which DFT may not use (4 atoms): 7 s on 4 vCPUs (AMD EPYC).", "The learned potential PET-OMat, screening and relaxations of candidate slabs, 3 runs (at most 96 atoms): from 22 s (1 face) to 1.7 min (8 faces) on 16 vCPUs, summing to 2.6 min.", "r²SCAN relaxation in a fixed cell, 4 runs (spin-polarised, cell with vacuum): from 47 s (20 atoms, 49 k-points, 4 steps) to 11 min (32 atoms, 35 k-points, 6 steps) on 16 vCPUs, summing to 16 min.", "r²SCAN single point, 5 runs (spin-polarised): from 45 s (20 atoms, 121 k-points, cell with vacuum) to 3.1 min (32 atoms, 88 k-points, cell with vacuum) on 16 vCPUs (AMD EPYC), summing to 10 min.", "r²SCAN single point, 3 runs (4 atoms, spin-polarised): from 42 s (4,050 k-points) to 2.3 min (4,125 k-points) on 4 vCPUs (AMD EPYC), summing to 5.0 min.", "Together these used 7.9 vCPU-hours.", "These runs were for 4 cuts of its faces together."]}}